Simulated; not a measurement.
{"property": "how strain changes a point defect's energies", "host": "zinc-blende GaAs", "formula": "GaAs", "defect": "Ga on a site of As paired with Te on a site of As", "symbol": "Ga_As–Te_As", "method": "Plane-wave PAW DFT, in a supercell of 256 sites with one k-point away from Γ, Gaussian smearing of 0.01 eV and no symmetry, at 0 K and without vibrations, dispersion or spin–orbit coupling. Each charge starts from its own lowest site, structure and spin, which a search of many sites, rebonded shapes and random moves had found in r²SCAN and HSE06, without strain and with an older build. Other low shapes or spins were tried again here, and any that came lower was taken. HSE06 relaxed the atoms to 0.005 eV/Å without strain, and to 0.01 at each strain of the series. DD-r²SCAN and r²SCAN each moved the atoms again, without strain. Each method has its own lattice and elastic constants, and its cutoff's middle is 390 eV in HSE06, 450 eV in DD-r²SCAN and 450 eV in r²SCAN. DD-r²SCAN is a dielectric-dependent global hybrid on r²SCAN, whose 8.6% of exact exchange is the inverse of r²SCAN's optical permittivity. G₀W₀ gives only the slope of the host's gap, on r²SCAN's orbitals and lattice and among 6×6×6 k-points, and warned that its gap or screening isn't converged. Each relaxed cell was searched for lower electronic states, with an open shell's net spin held. A strained one starts from the unstrained structure and magnetic order, so another form may come lower under strain. Dipoles come from the stress less the perfect supercell's, averaged over the defect's own symmetry. Charged formation energies have Kumagai and Oba's correction, with r²SCAN's static permittivity and its slope in the strain. Their dipoles take the band edge's own slope, in place of the program's estimated offset.", "known_error": "Against measurements, and as a share of their mean size, HSE06 missed the volumes of 12 dopants in Si, Ge, GaAs and diamond by 20% on average, the pressure shifts of 16 levels in Si, Ge, GaAs and InP by 19%, and the traceless dipoles of 6 defects in Si and diamond by 26%, with every clear sign right. Most of those levels' shifts are largely the band's own. No other host was checked, and so no oxide or nitride.", "definitions": "Strain and stress are positive in tension. The conventional cell's a lies along x and its b in the plane of x and y, and tensors are listed as xx, yy, zz, yz, xz and xy. The elastic dipole is minus the formation energy's slope in the strain, with the atoms' chemical potentials fixed. The relaxation volume is that energy's slope in the pressure, where 1 Å³ is 6.24 meV/GPa. It's the crystal's change of volume at a fixed number of sites. An atom's listed neighbours are only its nearest, and may leave out bonds that are over about a tenth longer. A charged defect's values depend on where its electrons go, and have the Fermi level tied to the valence band's top unless they name the conduction band. Where a strain splits either edge, dipoles and slopes take its mean, while the series takes the highest valence state and the lowest conduction one. Under biaxial strain the crystal is a film on the named plane with a free face, and under uniaxial stress a bar along the named direction with free sides, both by linear elasticity. Slopes are for the printed orientation under each equivalent plane or direction. The series takes at each sign the one that lowers the energy most, as if the defect could turn. Each charge is oriented and turned by itself, so the difference of two charges' printed slopes needn't be a level's.", "notes": ["At the charge +1: Another spin lay close in the search, so the spin is uncertain.", "At a biaxial strain of -2% in HSE06, the charge +1 may have changed its form, as an atom moved 0.36 Å."], "host_crystal": {"space_group": "F-43m", "a_b_c_Å": {"HSE06": [5.684, 5.684, 5.684], "DD-r²SCAN": [5.658, 5.658, 5.658], "r²SCAN": [5.668, 5.668, 5.668]}, "volume_per_atom_Å3": {"HSE06": 22.95, "DD-r²SCAN": 22.64, "r²SCAN": 22.76}, "bulk_modulus_GPa": {"HSE06": 72, "DD-r²SCAN": 75, "r²SCAN": 72}, "elastic_constants_in_HSE06_GPa": {"C11": 117, "C12": 50, "C44": 60}, "band_gap_eV": {"HSE06": 1.28, "DD-r²SCAN": 1.4, "r²SCAN": 0.96}, "gap_under_pressure_meV_per_GPa": {"HSE06": 117.0, "DD-r²SCAN": 113.9, "r²SCAN": 110.7, "G₀W₀": 123.9}, "dipole_to_add_per_unit_charge_for_the_conduction_band_in_HSE06_eV": [8.4, 8.4, 8.4, 0.0, 0.0, 0.0]}, "states": [{"charge": 1, "net_spin_μB": 0, "structure_in_HSE06": {"point_group_within_0.04_Å": "m", "in_words": "One Te has 4 Ga at 2.69 to 2.78 Å, and lies on a site of As, which in the perfect crystal has 4 neighbours at a mean 2.46 Å. One Ga has 3 Ga at 2.40 to 2.42 Å, and lies 0.26 Å from a site of As, which in the perfect crystal has 4 neighbours at a mean 2.46 Å. The host's other largest moves are Ga by 0.41 Å and Ga by 0.40 Å.", "nearest_atoms_Å": ["Ga 0.12 1.33 -1.33", "Te -0.12 -1.33 1.33", "Ga 1.32 0.04 -2.96", "Ga 1.32 2.96 -0.04", "Ga -1.76 0.26 -0.26", "Ga 1.46 0.17 2.91", "Ga 1.46 -2.91 -0.17", "Ga -1.62 -2.91 2.91", "Ga -1.76 3.09 -3.09"]}, "Bader_charges_and_volumes_in_HSE06": "Te -0.60 e and 37.3 Å³; Ga +0.05 e and 24.1 Å³; the perfect host's As -0.82 e and 29.4 Å³; the perfect host's Ga +0.82 e and 16.5 Å³", "elastic_dipole_eV": {"HSE06": [11.2, 9.2, 9.2, 3.8, -2.0, 2.0], "DD-r²SCAN": [10.9, 8.7, 8.7, 4.4, -2.3, 2.3], "r²SCAN": [10.4, 7.6, 7.6, 5.2, -2.4, 2.4]}, "relaxation_volume_Å3": {"HSE06": 21.9, "DD-r²SCAN": 20.2, "r²SCAN": 18.8}, "relaxation_volume_with_the_Fermi_level_at_the_conduction_band_Å3": {"HSE06": 40.7, "DD-r²SCAN": 38.5, "r²SCAN": 36.5}, "slopes_of_the_formation_energy": {"meV_per_%_of_biaxial_strain": {"(0 0 1), (0 1 0)": {"HSE06": -126, "DD-r²SCAN": -122, "r²SCAN": -115}, "(1 0 0)": {"HSE06": -89, "DD-r²SCAN": -81, "r²SCAN": -63}}, "meV_per_%_of_strain_under_uniaxial_stress": {"[1 1 0], [1 0 -1], [0 1 1]": {"HSE06": -82, "DD-r²SCAN": -84, "r²SCAN": -82}, "[1 -1 0], [1 0 1]": {"HSE06": -41, "DD-r²SCAN": -37, "r²SCAN": -32}, "[0 1 -1]": {"HSE06": -5, "DD-r²SCAN": 5, "r²SCAN": 22}}}}, {"charge": 0, "net_spin_μB": 1, "structure_in_HSE06": {"point_group_within_0.04_Å": "m", "in_words": "One Te has 4 Ga at 2.67 to 2.77 Å, and lies on a site of As, which in the perfect crystal has 4 neighbours at a mean 2.46 Å. One Ga has 3 Ga at 2.39 to 2.40 Å and 1 Ga at 2.58 Å, and lies on a site of As, which in the perfect crystal has 4 neighbours at a mean 2.46 Å. The host's other largest moves are Ga by 0.38 Å. The largest moments, in μB, are 0.23 on Ga and 0.22 on Ga.", "nearest_atoms_Å": ["Ga 0.06 1.40 -1.40", "Te -0.06 -1.40 1.40", "Ga 1.35 0.01 -2.86", "Ga 1.35 2.86 -0.01", "Ga -1.65 0.21 -0.21", "Ga -1.51 2.84 -2.84", "Ga -1.56 -2.97 2.97", "Ga 1.52 0.11 2.96", "Ga 1.52 -2.96 -0.11"]}, "Bader_charges_and_volumes_in_HSE06": "Te -0.60 e and 37.2 Å³; Ga -0.02 e and 22.6 Å³", "elastic_dipole_eV": {"HSE06": [8.9, 7.5, 7.5, 2.6, -1.4, 1.4], "DD-r²SCAN": [8.9, 7.5, 7.5, 2.8, -1.5, 1.5], "r²SCAN": [8.6, 7.2, 7.2, 2.8, -1.5, 1.5]}, "relaxation_volume_Å3": {"HSE06": 17.8, "DD-r²SCAN": 17.0, "r²SCAN": 17.0}, "slopes_of_the_formation_energy": {"meV_per_%_of_biaxial_strain": {"(0 0 1), (0 1 0)": {"HSE06": -100, "DD-r²SCAN": -100, "r²SCAN": -96}, "(1 0 0)": {"HSE06": -75, "DD-r²SCAN": -73, "r²SCAN": -71}}, "meV_per_%_of_strain_under_uniaxial_stress": {"[1 1 0], [1 0 -1], [0 1 1]": {"HSE06": -64, "DD-r²SCAN": -64, "r²SCAN": -63}, "[1 -1 0], [1 0 1]": {"HSE06": -34, "DD-r²SCAN": -34, "r²SCAN": -32}, "[0 1 -1]": {"HSE06": -10, "DD-r²SCAN": -8, "r²SCAN": -7}}}}, {"charge": -1, "net_spin_μB": 0, "structure_in_HSE06": {"point_group_within_0.04_Å": "m", "in_words": "One Te has 4 Ga at 2.65 to 2.75 Å, and lies on a site of As, which in the perfect crystal has 4 neighbours at a mean 2.46 Å. One Ga has 4 Ga at 2.37 to 2.38 Å, and lies on a site of As, which in the perfect crystal has 4 neighbours at a mean 2.46 Å. The host's other largest moves are Ga by 0.30 Å.", "nearest_atoms_Å": ["Ga -1.44 -1.44 -0.03", "Te 1.44 1.44 0.03", "Ga -0.19 -0.19 1.54", "Ga -0.02 -2.80 -1.36", "Ga -2.80 -0.02 -1.36", "Ga -2.80 -2.79 1.39", "Ga 2.98 2.98 1.54", "Ga 2.96 -0.11 -1.54", "Ga -0.11 2.96 -1.54"]}, "Bader_charges_and_volumes_in_HSE06": "Te -0.61 e and 37.0 Å³; Ga -0.01 e and 21.5 Å³", "elastic_dipole_eV": {"HSE06": [8.1, 8.1, 8.4, 0.0, 0.0, -0.2], "DD-r²SCAN": [8.1, 8.1, 8.4, 0.0, 0.0, -0.1], "r²SCAN": [7.8, 7.8, 8.1, 0.0, 0.0, -0.1]}, "relaxation_volume_Å3": {"HSE06": 18.3, "DD-r²SCAN": 17.6, "r²SCAN": 17.5}, "relaxation_volume_with_the_Fermi_level_at_the_conduction_band_Å3": {"HSE06": -0.5, "DD-r²SCAN": -0.7, "r²SCAN": -0.2}, "slopes_of_the_formation_energy": {"meV_per_%_of_biaxial_strain": {"(0 0 1)": {"HSE06": -91, "DD-r²SCAN": -91, "r²SCAN": -87}, "(0 1 0), (1 0 0)": {"HSE06": -96, "DD-r²SCAN": -96, "r²SCAN": -92}}, "meV_per_%_of_strain_under_uniaxial_stress": {"[1 1 0]": {"HSE06": -43, "DD-r²SCAN": -43, "r²SCAN": -42}, "[1 -1 0], [1 0 -1], [0 1 -1]": {"HSE06": -47, "DD-r²SCAN": -47, "r²SCAN": -45}, "[0 1 1], [1 0 1]": {"HSE06": -47, "DD-r²SCAN": -47, "r²SCAN": -46}}}}], "levels": [{"transition": "(+1/0)", "above_the_valence_band_eV": {"HSE06": 0.27, "DD-r²SCAN": 0.17, "r²SCAN": 0.01}, "growth_of_its_distance_from_the_valence_band_meV_per_GPa": {"HSE06": -26, "DD-r²SCAN": -20, "r²SCAN": -11}, "growth_of_its_distance_from_the_conduction_band_meV_per_GPa": {"HSE06": 143, "DD-r²SCAN": 134, "r²SCAN": 122}}, {"transition": "(0/-1)", "above_the_valence_band_eV": {"HSE06": 0.54, "DD-r²SCAN": 0.53, "r²SCAN": 0.35}, "growth_of_its_distance_from_the_valence_band_meV_per_GPa": {"HSE06": 3, "DD-r²SCAN": 4, "r²SCAN": 3}, "growth_of_its_distance_from_the_conduction_band_meV_per_GPa": {"HSE06": 114, "DD-r²SCAN": 110, "r²SCAN": 107}}], "agreement_of_the_methods": "Each of the defect's volumes and slopes has 3 methods. Of the 22 that aren't close to zero, they differ on the sign of 1 (the uniaxial slope for the charge +1 on [0 1 -1]), and their range is a median 6% of the largest size. They agree on the order of the charges' volumes.", "series_in_HSE06": {"hydrostatic_pressure": {"volume_change_%": [-1.5, 0.0, 1.5], "pressure_GPa": [1.12, 0.0, -1.04], "band_gap_eV": [1.413, 1.285, 1.158], "charge_+1": {"change_in_formation_energy_meV": [146, 0, -148], "the_same_at_the_conduction_band_meV": [274, 0, -274], "mean_distance_from_Te_to_its_4_nearest_Ga_Å": [2.703, 2.714, 2.727], "mean_distance_from_Ga_to_its_3_nearest_Ga_Å": [2.394, 2.403, 2.413]}, "charge_0": {"change_in_formation_energy_meV": [120, 0, -120], "mean_distance_from_Te_to_its_4_nearest_Ga_Å": [2.692, 2.705, 2.718], "mean_distance_from_Ga_to_its_4_nearest_Ga_Å": [2.428, 2.441, 2.455]}, "charge_-1": {"change_in_formation_energy_meV": [124, 0, -124], "mean_distance_from_Te_to_its_4_nearest_Ga_Å": [2.676, 2.69, 2.705], "mean_distance_from_Ga_to_its_4_nearest_Ga_Å": [2.363, 2.375, 2.386]}, "(+1/0)_above_the_valence_band_eV": [0.245, 0.271, 0.299], "(0/-1)_above_the_valence_band_eV": [0.541, 0.537, 0.533]}, "biaxial_strain_on_(0 0 1)_unless_another_is_named": {"strain_%": [-2.0, -1.0, 0.0, 1.0, 2.0], "stress_GPa": [-2.67, -1.29, 0.0, 1.2, 2.32], "volume_change_per_unit_strain": 1.15, "band_gap_eV": [1.392, 1.342, 1.285, 1.114, 0.947], "rise_of_the_valence_top_beyond_its_mean_slope_meV": [82, 39, 0, 72, 141], "what_spin–orbit_coupling_would_add_to_that_rise_meV": [1, 1, 0, -29, -48], "charge_+1": {"plane": ["(1 0 0)", "(1 0 0)", null, "(0 0 1)", "(0 0 1)"], "change_in_formation_energy_meV": [162, 108, 0, -63, -146], "the_same_at_the_conduction_band_meV": [269, 165, 0, -234, -484], "mean_distance_from_Te_to_its_4_nearest_Ga_Å": [2.731, 2.722, 2.714, 2.729, 2.743], "mean_distance_from_Ga_to_its_3_nearest_Ga_Å": [2.417, 2.402, 2.403, 2.412, 2.423]}, "charge_0": {"plane": ["(1 0 0)", "(1 0 0)", null, "(0 0 1)", "(0 0 1)"], "change_in_formation_energy_meV": [114, 65, 0, -110, -236], "mean_distance_from_Te_to_its_4_nearest_Ga_Å": [2.695, 2.701, 2.705, 2.718, 2.728], "mean_distance_from_Ga_to_its_4_nearest_Ga_Å": [2.419, 2.429, 2.441, 2.45, 2.457]}, "charge_-1": {"plane": ["(0 0 1)", "(0 0 1)", null, "(0 1 0)", "(0 1 0)"], "change_in_formation_energy_meV": [94, 51, 0, -170, -340], "mean_distance_from_Te_to_its_4_nearest_Ga_Å": [2.67, 2.68, 2.69, 2.702, 2.713], "mean_distance_from_Ga_to_its_4_nearest_Ga_Å": [2.359, 2.367, 2.375, 2.384, 2.394]}, "(+1/0)_above_the_valence_band_eV": [0.222, 0.228, 0.271, 0.224, 0.181], "(0/-1)_above_the_valence_band_eV": [0.518, 0.523, 0.537, 0.477, 0.433]}, "uniaxial_stress_along_[1 1 0]_unless_another_is_named": {"strain_%": [-1.0, 0.0, 1.0], "stress_GPa": [-1.25, 0.0, 1.19], "volume_change_per_unit_strain": 0.56, "band_gap_eV": [1.27, 1.285, 1.2], "rise_of_the_valence_top_beyond_its_mean_slope_meV": [59, 0, 34], "what_spin–orbit_coupling_would_add_to_that_rise_meV": [-24, 0, -7], "charge_+1": {"direction": ["[0 1 -1]", null, "[1 1 0]"], "change_in_formation_energy_meV": [44, 0, -47], "the_same_at_the_conduction_band_meV": [29, 0, -132], "mean_distance_from_Te_to_its_4_nearest_Ga_Å": [2.726, 2.714, 2.719], "mean_distance_from_Ga_to_its_3_nearest_Ga_Å": [2.409, 2.403, 2.409]}, "charge_0": {"direction": ["[0 1 -1]", null, "[1 1 0]"], "change_in_formation_energy_meV": [0, 0, -64], "mean_distance_from_Te_to_its_4_nearest_Ga_Å": [2.706, 2.705, 2.709], "mean_distance_from_Ga_to_its_4_nearest_Ga_Å": [2.435, 2.441, 2.446]}, "charge_-1": {"direction": ["[1 1 0]", null, "[1 0 -1]"], "change_in_formation_energy_meV": [-17, 0, -82], "mean_distance_from_Te_to_its_4_nearest_Ga_Å": [2.685, 2.69, 2.696], "mean_distance_from_Ga_to_its_4_nearest_Ga_Å": [2.371, 2.375, 2.379]}, "(+1/0)_above_the_valence_band_eV": [0.228, 0.271, 0.254], "(0/-1)_above_the_valence_band_eV": [0.519, 0.537, 0.519]}}, "run_times": ["r²SCAN relaxation and search for lower states of the perfect supercell, in the DFT code (256 atoms): 281 s on 32 vCPUs (AMD EPYC).", "r²SCAN relaxation, in the DFT code (256 atoms): 646 s on 16 vCPUs (AMD EPYC 9755).", "r²SCAN relaxation, in the DFT code (256 atoms): 513 s on 32 vCPUs (Intel Xeon 6975P-C).", "HSE06 relaxation and search for lower states of the perfect supercell, in the DFT code (256 atoms): 90 s on one H200.", "HSE06 relaxation, in the DFT code, 2 runs (256 atoms): 26 to 49 s each on one H100.", "HSE06 relaxation and search for lower states, in the DFT code, 3 runs (256 atoms): 106 to 117 s each on one H100.", "HSE06 relaxations and searches for lower states under strain of the perfect supercell, in the DFT code, 7 runs (256 atoms): 166 to 315 s each on one H200.", "HSE06 relaxations and searches for lower states under strain, in the DFT code, 3 runs (256 atoms): 780 to 868 s each on one H100.", "DD-r²SCAN relaxation and search for lower states of the perfect supercell, in the DFT code (256 atoms): 122 s on one H200.", "DD-r²SCAN relaxation and search for lower states, in the DFT code, 3 runs (256 atoms): 139 to 167 s each on one H100.", "r²SCAN relaxation and search for lower states, in the DFT code, 3 runs (256 atoms): 579 to 986 s each on 32 vCPUs (AMD EPYC 9755, Intel Xeon 6975P-C)."]}